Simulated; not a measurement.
{"formula": "Al5C3N", "space_group": "P6_3/mmc", "property": "point defect", "of": {"defect": "interstitial N"}, "method": {"name": "HSE06 supercell at one k-point, with the atoms held where r²SCAN left them after a search in PBEsol, and corrected for its size", "program": "VASP 6.6.1, with our DFT code for the band gap and the permittivities, and pydefect 0.10.1 for the correction", "known_error": "This sort of defect wasn't checked systematically, but donors' levels deeper than 0.1 eV were 0.3 eV from measured ones on average, and anion vacancies' 0.5 eV."}, "notes": ["Charges from +3 to −3 were calculated, in a supercell of 126 atoms whose images lie 8.8 Å apart. There, at one mean-value k-point, away from Γ, VASP relaxed 23 defect structures with PBEsol, and then, with r²SCAN, the best at each charge that the defect held. A relaxation stops, often at its first step in the second functional, once it is predicted to gain under 4 meV more in the first or 8 meV in the second, and that gain is counted. One that runs out of steps may have up to 50 meV left. The size correction (after Kumagai and Oba) uses a static permittivity of 14 to 25 by axis.", "Each charge's spin was chosen in PBEsol, at a k-point that splits degenerate levels, so a higher one may be the true one. Only its likeliest places were calculated, so a lower one may have been missed. Only the nearest neighbours are listed, so longer bonds may be left out.", "The remaining notes are on the crystal's structure and ground state.", "A measured crystal that otherwise matches it is reported with a distortion to a lower symmetry, which the calculated one lacks.", "The gap in r²SCAN is typically 20 to 30% too narrow, by our tests."], "caution": "Some of these results are doubtful; see the notes after them.", "structure": {"cell": {"a": 3.328, "c": 20.806}, "sites": [["Al", "2c", "1/3", "2/3", 0.25], ["Al", "4e", 0, 0, 0.1541], ["Al", "4f", "1/3", "2/3", 0.0479], ["C", "2a", 0, 0, 0], ["C", "4f", "1/3", "2/3", 0.14], ["N", "2b", 0, 0, 0.25]], "relaxed_in": "r²SCAN", "starting_structure": "a measured one from the Crystallography Open Database"}, "values": {"host_band_gap_eV": 2.32, "stable_charges": null, "transition_levels": [{"charges": "+2/0", "above_valence_band_eV": null, "below_conduction_band_eV": null}, {"charges": "0/-1", "above_valence_band_eV": 1.06, "below_conduction_band_eV": 1.26}]}, "ground_state": {"method": "r²SCAN", "program": "our DFT code", "energy_above_hull_meV_per_atom": 47, "magnetic_order": "none"}, "notes_on_the_results": {"notes": ["VASP then ran HSE06 on five of the defect's structures and on the perfect cell, with the atoms held. Those are the states that were stable in r²SCAN or might become so, and the hybrid hasn't tested any other charge. The valence-band top is the perfect cell's highest level, moved by r²SCAN's step from its k-point to the true top, and the gap of 2.3 eV is HSE06's by our DFT code.", "The study in r²SCAN has these doubts. The closed shell at a charge of +1 came out unstable beside a stable open one, from whose structure it wasn't started. So a lower form or spin of it may have been missed, and its energy and levels aren't settled. The hybrid ran only on its structures, so a level beside a charge of +1 isn't settled here either.", "As the Fermi level rises through the gap, the defect's charge seems to go from +2 to 0, then −1. (+2/0) isn't settled, and came out 0.16 eV above the valence-band top and 2.16 eV below the conduction-band bottom. It takes more than one electron at once (negative U), and there the charge +1 lies 1.07 eV higher. (0/−1) lies 1.06 eV above the valence-band top and 1.26 eV below the conduction-band bottom.", "Counting from the valence-band top, the study from r²SCAN's energies, in the same gap, has (+2/0) at 0.26 eV; (0/−1) at 1.24 eV. Not all of that study's levels are settled.", "At a charge of −1, it has 1 C at 1.50 Å. At a charge of 0, with one unpaired electron and 63% of the atoms' spin on one C and one N, it has 1 C at 1.42 Å. At a charge of +2, with one unpaired electron and 66% of the atoms' spin on one C and one N, it has 1 C at 1.27 Å.", "At a charge of +2, HSE06 leaves a force of 1.2 eV/Å, net of any in the perfect cell, on an atom, so that state might gain up to some tenths of an eV by relaxing.", "That near the valence-band top, and at so high a charge, (+2/0) may not lie in the gap at all, given the error of the correction for the cell's size.", "The remaining notes are on the crystal's structure and ground state.", "The crystal's relaxation began in space group P6_3mc with 18 atoms in the primitive cell, and ended within 0.03 Å of the higher symmetry of space group P6_3/mmc."]}, "run_times": {"this_property": ["Our DFT code, r²SCAN single point (18 atoms, 98 k-points): 6 s on 4 vCPUs (AMD EPYC).", "Our DFT code, HSE06 single point with band energies (18 atoms, 98 k-points, bands at 1 k-point): 44 s on 16 vCPUs (AMD EPYC).", "Our DFT code, r²SCAN single point with band energies (18 atoms, 162 k-points, bands at 4 k-points): 10 s on 4 vCPUs (AMD EPYC).", "Our DFT code, r²SCAN DFPT Γ-point phonons, permittivity and Born charges with their ground state (18 atoms, 128 k-points, further k-points of its own for the field's response): 25 s on 16 vCPUs (AMD EPYC).", "pydefect, finite-size charge corrections, 35 runs: 2 to 5 s each on 4 vCPUs, summing to 1.7 min.", "Its runs, timed or not, include those on the perfect crystal, and the semilocal search for the defect's structures."]}}